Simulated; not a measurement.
{"series": "The Be–Pd system (further candidates)", "what_changes": "the structure, and the share of Pd where the formulas differ", "about": "These values are gathered from the members' own records, and the series may have further members that aren't given here. A pair of members is compared in the methods that have both. The methods disagree on it if two put it in opposite orders, each by more than any stated margin, and it's otherwise too close to tell if one is within that margin. Signs are counted likewise. A percentage is null where the mean size is within the margin. Agreement between methods doesn't show that they're right.", "quantities": [{"quantity": "the mean ρλ at 295 K, in 1e-16 Ω m²", "methods_and_checks": ["Plane-wave PAW DFT, on perfect crystals, each at its functional's own 0 K lattice."], "members": [{"member": "PdBe (space group Pm-3m)", "note": "Its lattice has imaginary harmonic phonons at 295 K in r²SCAN, PBEsol, RPBE and r²SCAN with spin–orbit coupling, of up to 2.4i meV. Whether the real crystal keeps this structure wasn't calculated.", "r²SCAN": 7.97, "PBEsol": 8.06, "RPBE": 8.04, "r²SCAN with spin–orbit coupling": 8.03, "LAK": 8.01, "TASK": 7.64, "HSE06": 8.44}, {"member": "Pd2Be (space group I4/mmm)", "r²SCAN": 9.09, "PBEsol": 8.65, "RPBE": 9.34, "r²SCAN with spin–orbit coupling": 9.14, "LAK": 9.2, "TASK": 9.15, "HSE06": 9.23}, {"member": "Pd3Be (space group Cmcm)", "note": "In HSE06 the program warned of a possible lower state, with a gap or unpaired spins, though true metals can get that warning too. A search of the primitive cell found none.", "r²SCAN": 11.9, "PBEsol": 11.9, "RPBE": 12.4, "r²SCAN with spin–orbit coupling": 12.1, "LAK": 11.9, "TASK": 11.9, "HSE06": 12.0}], "agreement": {"margin": 0.05, "all methods": {"on_each_member's_sign": {"agree": 3, "disagree": 0}, "on_each_pair's_order": {"agree": 3, "disagree": 0}}, "PBEsol against r²SCAN": {"on_each_member's_sign": {"agree": 3, "disagree": 0}, "on_each_pair's_order": {"agree": 3, "disagree": 0}, "mean_difference": -0.117, "mean_absolute_difference_as_percent_of_the_mean_size": 1.8, "mean_absolute_difference_in_changes_between_members_as_percent_of_their_mean_size": 13.5}, "RPBE against r²SCAN": {"on_each_member's_sign": {"agree": 3, "disagree": 0}, "on_each_pair's_order": {"agree": 3, "disagree": 0}, "mean_difference": 0.273, "mean_absolute_difference_as_percent_of_the_mean_size": 2.8, "mean_absolute_difference_in_changes_between_members_as_percent_of_their_mean_size": 10.9}, "r²SCAN with spin–orbit coupling against r²SCAN": {"on_each_member's_sign": {"agree": 3, "disagree": 0}, "on_each_pair's_order": {"agree": 3, "disagree": 0}, "mean_difference": 0.103, "mean_absolute_difference_as_percent_of_the_mean_size": 1.1, "mean_absolute_difference_in_changes_between_members_as_percent_of_their_mean_size": 3.8}, "LAK against r²SCAN": {"on_each_member's_sign": {"agree": 3, "disagree": 0}, "on_each_pair's_order": {"agree": 3, "disagree": 0}, "mean_difference": 0.05, "mean_absolute_difference_as_percent_of_the_mean_size": 0.5, "mean_absolute_difference_in_changes_between_members_as_percent_of_their_mean_size": 2.8}, "TASK against r²SCAN": {"on_each_member's_sign": {"agree": 3, "disagree": 0}, "on_each_pair's_order": {"agree": 3, "disagree": 0}, "mean_difference": -0.09, "mean_absolute_difference_as_percent_of_the_mean_size": 1.3, "mean_absolute_difference_in_changes_between_members_as_percent_of_their_mean_size": 9.9}, "HSE06 against r²SCAN": {"on_each_member's_sign": {"agree": 3, "disagree": 0}, "on_each_pair's_order": {"agree": 3, "disagree": 0}, "mean_difference": 0.237, "mean_absolute_difference_as_percent_of_the_mean_size": 2.5, "mean_absolute_difference_in_changes_between_members_as_percent_of_their_mean_size": 9.4}}}, {"quantity": "the bulk's mean phonon-limited resistivity at 295 K, in µΩ cm", "methods_and_checks": ["Plane-wave PAW DFT, on perfect crystals, each at its functional's own 0 K lattice. The linearised Boltzmann equation was solved with harmonic phonons and their couplings from density-functional perturbation theory. It leaves out thermal expansion, anharmonicity, defects, and scattering by other electrons or by spins. A mean resistivity is that of the mean conductivity. A mean free path is the Fermi surface's ρλ over the resistivity, unless it's weighted by the current. This method missed its lab check. At room temperature the main method differed from the measured phonon-limited resistivities of 10 compounds by a factor of 1.6 on average (7 too low). Studies of one compound can differ by 70%. It differed from 16 less certain values, most of which include defects' resistance, by a factor of 1.9 on average (15 too low)."], "members": [{"member": "PdBe (space group Pm-3m)", "note": "Its lattice has imaginary harmonic phonons at 295 K in r²SCAN, PBEsol, RPBE and r²SCAN with spin–orbit coupling, of up to 2.4i meV. Whether the real crystal keeps this structure wasn't calculated."}, {"member": "Pd2Be (space group I4/mmm)", "r²SCAN": 3.35, "PBEsol": 3.49, "RPBE": 3.76, "r²SCAN with spin–orbit coupling": 3.41}, {"member": "Pd3Be (space group Cmcm)", "r²SCAN": 5.19, "PBEsol": 6.26, "RPBE": 5.92, "r²SCAN with spin–orbit coupling": 5.45}], "agreement": {"margin": 0.05, "all methods": {"on_each_member's_sign": {"agree": 2, "disagree": 0}, "on_each_pair's_order": {"agree": 1, "disagree": 0}}, "PBEsol against r²SCAN": {"on_each_member's_sign": {"agree": 2, "disagree": 0}, "on_each_pair's_order": {"agree": 1, "disagree": 0}, "mean_difference": 0.605, "mean_absolute_difference_as_percent_of_the_mean_size": 14.2, "mean_absolute_difference_in_changes_between_members_as_percent_of_their_mean_size": 50.5}, "RPBE against r²SCAN": {"on_each_member's_sign": {"agree": 2, "disagree": 0}, "on_each_pair's_order": {"agree": 1, "disagree": 0}, "mean_difference": 0.57, "mean_absolute_difference_as_percent_of_the_mean_size": 13.3, "mean_absolute_difference_in_changes_between_members_as_percent_of_their_mean_size": 17.4}, "r²SCAN with spin–orbit coupling against r²SCAN": {"on_each_member's_sign": {"agree": 2, "disagree": 0}, "on_each_pair's_order": {"agree": 1, "disagree": 0}, "mean_difference": 0.16, "mean_absolute_difference_as_percent_of_the_mean_size": 3.7, "mean_absolute_difference_in_changes_between_members_as_percent_of_their_mean_size": 10.9}}}, {"quantity": "the mean resistivity of a 10 nm square line with diffuse walls at 295 K, in µΩ cm", "methods_and_checks": ["Plane-wave PAW DFT, on perfect crystals, each at its functional's own 0 K lattice. Each film or square line is a flawless single crystal at 295 K, with the bulk's bands, and with walls that are assumed to scatter every electron diffusely. Grain boundaries, liners, surface states and confinement are left out, so the narrowest widths only show that model's limit. It's solved in the relaxation-time approximation, in which each state takes the transport time of the nearest patch of the Fermi surface in the bulk's full Boltzmann solution for scattering by phonons. A mean is over 192 evenly spread orientations, as for long grains in series. This model passed its lab check on elemental metals' films. With diffuse faces the main method differed from 16 measured rises in resistivity of thin single-crystal films, of 6 elemental metals and nearly all from one laboratory, by 39% on average (12 too low), where our limit for passing is 50%, and gave about half of the one magnet's. It differed from 12 less certain values by a factor of 1.5 on average. An earlier study of this model missed a stricter limit on more films. Lines are unchecked. No compound has a firm check."], "members": [{"member": "Pd2Be (space group I4/mmm)", "r²SCAN": 12.6, "PBEsol": 12.5, "RPBE": 13.3, "r²SCAN with spin–orbit coupling": 12.7}, {"member": "Pd3Be (space group Cmcm)", "r²SCAN": 18.1, "PBEsol": 19.9, "RPBE": 19.3, "r²SCAN with spin–orbit coupling": 18.6}], "agreement": {"margin": 0.2, "all methods": {"on_each_member's_sign": {"agree": 2, "disagree": 0}, "on_each_pair's_order": {"agree": 1, "disagree": 0}}, "PBEsol against r²SCAN": {"on_each_member's_sign": {"agree": 2, "disagree": 0}, "on_each_pair's_order": {"agree": 1, "disagree": 0}, "mean_difference": 0.85, "mean_absolute_difference_as_percent_of_the_mean_size": 6.2, "mean_absolute_difference_in_changes_between_members_as_percent_of_their_mean_size": 34.5}, "RPBE against r²SCAN": {"on_each_member's_sign": {"agree": 2, "disagree": 0}, "on_each_pair's_order": {"agree": 1, "disagree": 0}, "mean_difference": 0.95, "mean_absolute_difference_as_percent_of_the_mean_size": 6.2, "mean_absolute_difference_in_changes_between_members_as_percent_of_their_mean_size": 9.1}, "r²SCAN with spin–orbit coupling against r²SCAN": {"on_each_member's_sign": {"agree": 2, "disagree": 0}, "on_each_pair's_order": {"agree": 1, "disagree": 0}, "mean_difference": 0.3, "mean_absolute_difference_as_percent_of_the_mean_size": 2.0, "mean_absolute_difference_in_changes_between_members_as_percent_of_their_mean_size": 7.3}}}]}